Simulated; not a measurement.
{"formula": "Y4Ti3GeO14", "space_group": "R-3m", "property": "point defect", "of": {"defect": "Y vacancy", "site": ["Y", "3a", 0, 0, 0]}, "method": {"name": "HSE06 supercell at one k-point, with the atoms held where r²SCAN left them after a search in PBEsol, and corrected for its size", "program": "VASP 6.6.1, with our DFT code for the band gap and the permittivities, and pydefect 0.10.1 for the correction"}, "notes": ["At a charge of −1 or above, the vacancy's holes can bond the anions around it in many ways. So further starting structures brought those anions together, or moved one towards the empty site. The most promising new structures, if any, were also relaxed in r²SCAN, and count where it finds them clearly lower. A still lower one isn't ruled out.", "Only the nearest neighbours are listed, so longer bonds may be left out.", "In such a compound of Ti, HSE06's gap may be too wide as well as too narrow, and the levels' depths err with it.", "The remaining notes are on the crystal's structure and ground state.", "In a wide-gap oxide of Ti, V, Nb, Ta, Mo or W, the gap in r²SCAN is typically 0 to 15% below the measured edge of absorption, by our tests."], "caution": "Some of these results are doubtful; see the notes after them.", "structure": {"cell": {"a": 7.116, "c": 17.373}, "sites": [["Y", "3a", 0, 0, 0], ["Y", "9d", 0.5, 0, 0.5], ["Ti", "9e", 0.5, 0, 0], ["Ge", "3b", 0, 0, 0.5], ["O", "6c", 0, 0, 0.1255], ["O", "18h", 0.132, 0.868, 0.4435], ["O", "18h", 0.1362, 0.8638, 0.6949]], "relaxed_in": "r²SCAN", "starting_structure": "a guess, made by putting other elements into another crystal's structure, and relaxing or resizing it with learned potentials"}, "values": {"host_band_gap_eV": 4.49, "stable_charges": null, "transition_levels": [{"charges": "+3/0", "above_valence_band_eV": 0.82, "below_conduction_band_eV": 3.67}, {"charges": "0/-3", "above_valence_band_eV": null, "below_conduction_band_eV": null}]}, "ground_state": {"method": "r²SCAN", "program": "our DFT code", "energy_above_hull_meV_per_atom": 6, "magnetic_order": "none"}, "notes_on_the_results": {"notes": ["Charges from +3 to −3 were calculated, in a supercell of 88 atoms whose images lie 10.1 Å apart. There, at one mean-value k-point, away from Γ, VASP relaxed 41 defect structures with PBEsol, and then, with r²SCAN, the best at each charge that the defect held. A relaxation stops, often at its first step in the second functional, once it is predicted to gain under 4 meV more in the first or 8 meV in the second, and that gain is counted. One that runs out of steps may have up to 50 meV left. The size correction (after Kumagai and Oba) uses a static permittivity of 42 to 103 by axis. Of two sites it is on the one that is lowest at a charge of −3, by 0.38 eV in PBEsol. Its other charges were started only there, and on another site its levels may differ.", "VASP then ran HSE06 on seven of the defect's structures and on the perfect cell, with the atoms held. Those are the states that were stable in r²SCAN or might become so, and the hybrid hasn't tested any other charge. The valence-band top is the perfect cell's highest level, moved by r²SCAN's step from its k-point to the true top, and the gap of 4.5 eV is HSE06's by our DFT code.", "The study in r²SCAN has these doubts. The closed shell at a charge of −1 came out unstable beside a stable open one, from whose structure it wasn't started. So a lower form or spin of it may have been missed, and its energy and levels aren't settled. The hybrid ran only on its structures, so a level beside a charge of −1 isn't settled here either.", "As the Fermi level rises through the gap, the defect's charge seems to go from +3 to 0, then −3. (+3/0) lies 0.82 eV above the valence-band top and 3.67 eV below the conduction-band bottom. It takes more than one electron at once (negative U), and there the charge +2 lies 0.28 eV higher and +1 lies 0.05 eV higher. (0/−3) isn't settled, and came out 0.97 eV above the valence-band top and 3.52 eV below the conduction-band bottom. It takes more than one electron at once (negative U), and there the charge −1 lies 0.43 eV higher and −2 lies 0.46 eV higher.", "Counting from the valence-band top, the study from r²SCAN's energies, in the same gap, has (+3/+1) at 0.65 eV; (+1/0) at 0.80 eV; (0/−3) at 0.84 eV. Not all of that study's levels are settled.", "At a charge of −3, its 8 nearest O (at first 2.18 to 2.48 Å away) move by up to 0.3 Å outwards. At a charge of 0, with one unpaired electron and 88% of the atoms' spin on two O, one O atom nearby moves 1.4 Å, and then has 1 O at 1.35 Å. At a charge of +3, one O atom nearby moves 2.5 Å, into the empty site, and then has 2 O at 1.34 to 1.51 Å, while one other O atom moves 1.5 Å towards the site, and 4 atoms have between them formed 3 O–O bonds of 1.34 to 1.51 Å.", "At a charge of +1, HSE06 leaves a force of 2.1 eV/Å, net of any in the perfect cell, on an atom of a localised state that misses being stable by 0.05 eV, so that state might gain up to some tenths of an eV by relaxing."], "on_the_method": {"known_error": "This sort of defect wasn't checked systematically, but donors' levels deeper than 0.1 eV were 0.3 eV from measured ones on average, and anion vacancies' 0.5 eV."}}, "run_times": {"this_property": ["Our DFT code, r²SCAN single point (22 atoms, 50 k-points): 5 s on 4 vCPUs (AMD EPYC).", "Our DFT code, HSE06 single point with band energies (22 atoms, 3×3×3 k-mesh, bands at 2 k-points): 47 s on 16 vCPUs (AMD EPYC).", "Our DFT code, r²SCAN single point with band energies (22 atoms, 4×4×4 k-mesh, bands at 4 k-points): 7 s on 4 vCPUs (AMD EPYC).", "Our DFT code, r²SCAN DFPT Γ-point phonons, permittivity and Born charges with their ground state (22 atoms, 50 k-points, further k-points of its own for the field's response): 40 s on 16 vCPUs (AMD EPYC).", "pydefect, finite-size charge corrections, 57 runs: 2 to 6 s each on 4 vCPUs, summing to 2.2 min.", "Its runs, timed or not, include those on the perfect crystal, and the semilocal search for the defect's structures."]}}